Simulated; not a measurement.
{"formula": "Ti(SO4)2", "space_group": "C2/m", "property": "relaxed structure and formation energy", "method": {"name": "r²SCAN+rVV10", "program": "dft", "known_error": "On crystals of molecules or chains in our tests, it missed measured formation enthalpies by 0.07 eV per atom and volumes by 3% on average. Its competing phases and elements may have used any of our builds. Put on one zero, their energies agreed within 0.13 meV per atom in nine of ten, but about one magnetic run in fifty ended in another state."}, "notes": ["The hull is built from a list of measured and predicted phases of these elements, in the same method. Most of those were relaxed by a learned potential and then loosely by DFT, which in a few left the potential's cell as it was.", "In our tests the cohesive energies of 22 transition metals missed by 0.4 eV per atom on average, and a compound carries its elements' errors in proportion.", "A label such as O1 counts that element's sites, in the structure's order.", "The gap in r²SCAN+rVV10 is typically 20 to 30% too narrow, by our tests."], "caution": "Some of these results are doubtful; see the notes after them.", "values": {"formation_energy_eV_per_atom": -1.813, "energy_above_hull_meV_per_atom": 106, "cohesive_energy_eV_per_atom": 4.89, "band_gap_eV": 2.53, "gap_is_direct": false, "least_direct_gap_eV": 2.58, "density_g_per_cm3": 2.88, "volume_Å3_per_atom": 12.59, "magnetic_order": "none", "dimensions_of_bonding": 1, "is_polar": false, "nearest_neighbours_Å": {"S–O": 1.42, "Ti–O": 1.95}, "neighbours": {"Ti": "6 O (2 at 1.95 and 4 at 1.99 Å) [TiO₆ octahedron, angles 71 to 109°]", "S": "4 O (1 at 1.42, 1 at 1.50 and 2 at 1.52 Å)", "O1": "1 S at 1.50 Å and 1 Ti at 1.95 Å (S–O–Ti 149°)", "O2": "1 S at 1.42 Å", "O3": "1 S at 1.52 Å and 1 Ti at 1.99 Å (S–O–Ti 95°)"}, "lowest_mixture_of_other_formulas": [{"formula": "TiO(SO4)", "space_group": "C2/c", "share_of_atoms": 0.636, "formation_energy_eV_per_atom": -2.269, "structure_is_from": "the Materials Project"}, {"formula": "SO3", "space_group": "P2_1/c", "share_of_atoms": 0.364, "formation_energy_eV_per_atom": -1.164, "structure_is_from": "the Materials Project"}], "energy_above_that_mixture_meV_per_atom": 54}, "structure": {"cell": {"a": 9.361, "b": 6.48, "c": 4.623, "beta": 98.99}, "sites": [["Ti", "2a", 0, 0, 0], ["S", "4i", 0.1976, 0, 0.6615], ["O", "4i", 0.1537, 0, 0.3361], ["O", "4i", 0.35, 0, 0.7385], ["O", "8j", 0.1205, 0.1786, 0.7847]], "relaxed_in": "r²SCAN+rVV10", "before_relaxation": {"source": "a calculated one from the Alexandria database", "space_group": "C2/m", "cell": {"a": 9.073, "b": 8.209, "c": 4.658, "beta": 96.34}, "sites": [["Ti", "2a", 0, 0, 0], ["S", "4i", 0.206, 0, 0.6453], ["O", "4i", 0.1593, 0, 0.3252], ["O", "4i", 0.3627, 0, 0.709], ["O", "8j", 0.126, 0.1425, 0.7772]]}}, "notes_on_the_results": {"notes": ["DFT reaches this structure both by itself and after a learned potential has taken the relaxation's first steps. No distortion of lower symmetry was looked for, except any that an order of spins or orbitals brings, so the crystal may be unstable against one.", "The crystal's relaxation moved far from the starting structure.", "Through its 6 O, Ti shares edges with 2 S, and corners with 2 S. Through its 4 O, S shares an edge with 1 Ti, and a corner with 1 Ti.", "The strongest bonds, judged by their lengths, form chains, and the shortest contact between those is O–O at 3.01 Å.", "The formation energy is relative to ω-Ti (lower in r²SCAN+rVV10 than its usual form), orthorhombic S₈ and O₂ molecules.", "The crystal lies 106 meV per atom above another structure of this formula, one from our own calculations in space group P-3. That structure has a formation energy of −1.919 eV per atom and 12.2 Å³ per atom, and is listed with 11 atoms in its primitive cell. On its own mesh of k-points, that structure's gap is 2.8 eV in r²SCAN+rVV10.", "No moments survive from a start with parallel spins.", "The band gap is indirect, from Γ to the zone-boundary point k = (0, 0, 0.5). The least direct gap lies at the zone-boundary point k = (0, 0, 0.5). Here k is in the reciprocal axes of the conventional cell."]}, "run_times": {"relaxation_and_ground_state": ["The learned potential PET-MAD, first guess at the structure, which DFT may not use (11 atoms): 16 s on 4 vCPUs (AMD EPYC).", "r²SCAN+rVV10 single point, 2 runs (11 atoms, spin-polarised): 14 s (54 k-points) and 19 s (60 k-points) on 4 vCPUs (Intel Xeon).", "r²SCAN+rVV10 relaxation, 3 runs (11 atoms): from 6 s (64 k-points, 2 steps) to 14 s (60 k-points, 12 steps) on 16 vCPUs (Intel Xeon), summing to 28 s.", "r²SCAN+rVV10 relaxation, 2 runs (11 atoms): 23 s (50 k-points, 7 steps) and 29 s (40 k-points, 10 steps) on 4 vCPUs (Intel Xeon).", "r²SCAN+rVV10 single point with band energies (11 atoms, 64 k-points, bands at 142 k-points): 6 s on 16 vCPUs (Intel Xeon).", "r²SCAN+rVV10 single point with band energies, 2 runs (11 atoms, 64 k-points): 13 s (bands at 21 k-points) and 16 s (bands at 34 k-points) on 4 vCPUs (Intel Xeon).", "Together these used 18 vCPU-minutes."]}}